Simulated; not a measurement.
{"formula": "Mg5PdAg4", "space_group": "P4/mmm", "property": "electron–phonon coupling and superconductivity", "method": {"name": "Harmonic phonons and their coupling to the electrons by linear response in r²SCAN, without spin–orbit coupling, and then the isotropic Eliashberg equations, with an assumed μ* of 0.13, the conventional value (arXiv:cond-mat/9604124), which we take at the phonons' root mean square energy", "program": "dft", "known_error": "In our tests on 39 superconductors it gave 0.3 to 5.5 times the measured transition temperature, and typically 1.3 times, on 20 its λ was typically 1.5 times the value inferred from experiment, and a few metals that hardly superconduct, or don't, got transitions of up to 12 K."}, "notes": ["The mesh of phonons stands for a supercell 13 Å wide. The electrons' smearing of 0.4 eV, with which the phonons were calculated, can hide a weak charge-density wave. For the sums over the Fermi surface, the phonons and their coupling were interpolated onto a much denser mesh.", "With an eighth of the points on the mesh for the Fermi surface, λ comes out within 1%. The full mesh's density of states is within 3% of the converged one. The phonons' own mesh wasn't refined. At q = (0, 0, 0.5), q = (0.5, 0, 0.5) and q = (0.5, 0.5, 0.5) in the reciprocal axes of the cell that is given, where a distortion would double the primitive cell, the phonons are merely interpolated, so an instability there could be missed.", "A transition temperature of zero means that none was found down to 0.1 K."], "values": {"electron_phonon_coupling_lambda": 0.24, "lambda_by_the_element_that_moves": {"Mg": 0.08, "Pd": 0.03, "Ag": 0.13}, "three_lowest_branches_share_of_lambda_percent": 19, "most_strongly_coupled_share_of_the_zone_that_gives_half_of_lambda_percent": 46, "superconducting_temperature_K": 0.0, "superconducting_temperature_at_other_mu_star_K": {"0.10": 0, "0.16": 0}, "superconducting_temperature_anisotropic_K": 0.0, "sommerfeld_coefficient_with_phonon_enhancement_mJ_per_K2_per_mol_of_formula_units": 8.6, "states_of_both_spins_at_fermi_level_per_eV_per_atom": 0.29, "plasma_energy_eV": 8.0, "root_mean_square_fermi_speed_1e6_m_per_s": 1.2, "coupling_weighted_logarithmic_mean_phonon_energy_meV": 12, "coupling_weighted_root_mean_square_phonon_energy_meV": 18, "lambda_times_mean_square_phonon_energy_meV2": 78, "phonon_energy_below_which_half_of_lambda_lies_meV": 10, "highest_phonon_energy_meV": 35}, "structure": {"cell": {"a": 3.237, "c": 16.768}, "sites": [["Mg", "1a", 0, 0, 0], ["Mg", "2g", 0, 0, 0.2045], ["Mg", "2g", 0, 0, 0.4095], ["Pd", "1d", 0.5, 0.5, 0.5], ["Ag", "2h", 0.5, 0.5, 0.1018], ["Ag", "2h", 0.5, 0.5, 0.3069]], "relaxed_in": "r²SCAN", "starting_structure": "a calculated one from the Alexandria database"}, "ground_state": {"method": "r²SCAN", "program": "dft", "energy_above_hull_meV_per_atom": 1, "magnetic_order": "none"}, "run_times": {"this_property": ["r²SCAN single point, 2 runs (10 atoms): 7 s (50 k-points) and 21 s (484 k-points) on 4 vCPUs (Intel Xeon).", "r²SCAN relaxation (10 atoms, 256 k-points, 5 steps): 10 s on 16 vCPUs (Intel Xeon).", "r²SCAN DFPT electron–phonon coupling with its ground state, Boltzmann resistivity and Eliashberg equations (10 atoms, 432 k-points, 16-point q-mesh, 8,192-point fine k- and q-mesh): 18 min on 60 vCPUs (Intel Xeon).", "Together these used 18 vCPU-hours."]}}